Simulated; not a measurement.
{"material": "amorphous Hf₅₇Al₃₁Zr₁₂ oxide", "family": "amorphous high-κ oxides", "design": {"base": "Hf", "second": "Zr", "second_percent": 12, "third": "Al", "third_percent": 31, "fourth": null, "fourth_percent": 0, "nitrogen": 0}, "nominal_atomic_percent": {"Al": 10.9, "Hf": 20.04, "O": 64.85, "Zr": 4.22}, "method": "One cell of this glass, which learned potentials quenched from the melt and DFT then relaxed. One cell's values scatter about the glass's. Springs kept the hot anions from pairing. So fast a quench leaves more disorder than a real glass has, and the composition may really crystallise or unmix. VASP then calculated the cells in r²SCAN+rVV10 at one k-point, without spin. A cell counts as relaxed if no force is over 0.15 eV/Å. A learned potential proposes how the ions follow a strain or a field, and directions in which it slides are pinned. That can leave one cell's modulus a fifth too high. The moduli are Voigt's averages, an upper bound. Neighbours are counted within 1.32 times the cation's usual distance to its three nearest anions, and their means are over the cations. The mean bond length averages each kind of bond's median. The formation energy is from the elements' crystals and molecules, whose runs had their own cutoff and k-meshes, with no correction. The electrons' responses are plain r²SCAN's. The spectrum is of independent electrons on a finer mesh, with the empty bands raised by HSE06's shift. Tauc's line is fitted where α is 30,000 to 200,000 per cm, and no gap is given where it ends well below the cells' lowest transitions. The index is at 633 nm, from ε∞ in a finite field, with that spectrum's dispersion.", "check_against_measurements": {"summary": "Against measurements on dense films and bulk glasses of oxides and oxynitrides, this method's mean error, and its root-mean-square error in a change, were: density 1% low and 5% (45 cases); Young's modulus 18% low and 21% (29 cases); index 1% high and 3% (34 cases); dielectric constant κ 3% low and 37% (76 cases); Tauc gap 13% low and 23% (31 cases, and 1 with no value). Over amorphous materials of all sorts, they were 1% high and 2% for 50 bond lengths, and 1% high and 13% for 53 coordination numbers. No formation energy or thermal conductivity was compared.", "properties": {"density": {"bar": "met", "least_change_taken_as_resolved": "12%"}, "Young's modulus": {"bar": "missed, with an error in a change of 21% (23% among films), against a bar of 11% and 64% for predicting no change", "least_change_taken_as_resolved": "26%"}, "refractive index": {"bar": "missed, with an error in a change of 4.1% among films, against a bar of 3.5% and 19% for predicting no change", "least_change_taken_as_resolved": "7%"}, "dielectric constant κ": {"bar": "missed, with an error in a change of 37% (45% among films), against a bar of 15% and 90% for predicting no change", "least_change_taken_as_resolved": "57%"}, "Tauc gap": {"bar": "missed, with an error in a change of 23%, against a bar of 9% and 39% for predicting no change", "least_change_taken_as_resolved": "26%"}, "mean bond length": {"bar": "missed, with an error in a change of 2.7% among films, against a bar of 2% and 22% for predicting no change", "least_change_taken_as_resolved": "4%"}, "mean coordination number": {"bar": "missed, with an error in a change of 13% (15% among films), against a bar of 10% and 69% for predicting no change", "least_change_taken_as_resolved": "17%"}}}, "atoms_in_the_cell": {"Al": 12, "Hf": 20, "O": 66, "Zr": 4}, "density_g_per_cm3": 7.6, "youngs_modulus_gpa": 173.713, "mean_coordination": 5.972, "mean_bond_length_angstrom": 2.035, "formation_energy_ev_per_atom": -3.586, "static_dielectric_constant": 18.619, "refractive_index": 2.022, "tauc_gap_ev": 5.455, "bulk_modulus_gpa": 141.094, "shear_modulus_gpa": 67.081, "electronic_dielectric_constant": 3.982, "hse06_gap_between_levels_at_gamma_ev": 5.29, "failures": [], "structure_from_the_learned_potential": {"cubic_cell_side_angstrom": 10.534, "positions_angstrom": {"Al": [[9.113, 6.193, 7.791], [10.113, 0.503, 1.975], [9.275, 7.187, 5.113], [9.989, 10.081, 5.903], [6.155, 4.476, 6.043], [6.653, 3.826, 1.89], [2.548, 9.072, 8.993], [4.331, 1.851, 1.987], [7.016, 0.093, 5.089], [3.257, 3.64, 5.555], [1.484, 5.296, 8.207], [5.405, 2.046, 4.469]], "Hf": [[10.075, 0.354, 9.101], [7.021, 0.892, 0.032], [1.0, 5.141, 5.225], [0.992, 2.338, 6.972], [9.935, 4.101, 10.275], [8.692, 5.599, 2.592], [10.304, 7.813, 0.07], [7.582, 8.882, 8.232], [6.368, 7.674, 5.095], [4.536, 5.696, 3.205], [7.857, 8.954, 2.263], [8.215, 2.923, 7.922], [2.302, 1.565, 10.351], [6.938, 6.504, 0.123], [4.694, 0.528, 7.678], [5.051, 3.436, 9.474], [2.628, 6.066, 0.545], [1.285, 3.385, 2.323], [8.83, 2.483, 4.411], [4.289, 9.05, 0.996]], "O": [[10.198, 8.623, 4.937], [3.411, 9.525, 7.52], [9.43, 9.568, 7.516], [8.157, 6.952, 6.485], [3.016, 5.033, 9.287], [0.815, 0.625, 5.849], [2.876, 1.905, 5.992], [6.443, 2.793, 0.481], [10.396, 4.823, 1.778], [6.362, 8.363, 1.044], [4.07, 6.976, 1.643], [0.358, 3.771, 8.466], [8.131, 4.794, 0.63], [3.227, 10.25, 10.171], [0.797, 9.0, 9.352], [0.124, 6.0, 6.948], [4.238, 1.084, 3.638], [1.364, 1.119, 8.591], [9.566, 1.569, 7.49], [6.48, 2.187, 8.586], [5.339, 5.355, 10.189], [0.588, 5.996, 9.81], [8.761, 0.511, 5.114], [10.131, 2.198, 2.813], [6.106, 10.245, 8.932], [0.436, 0.663, 0.43], [6.999, 1.613, 4.033], [2.501, 9.306, 4.822], [6.395, 5.643, 2.096], [1.171, 3.246, 0.293], [6.187, 5.65, 4.758], [2.446, 1.707, 2.078], [3.449, 7.753, 9.879], [2.832, 4.84, 2.112], [1.94, 3.502, 4.239], [8.615, 7.194, 1.232], [6.263, 7.436, 8.958], [4.61, 7.568, 4.091], [6.96, 9.273, 6.346], [9.977, 9.09, 1.851], [10.295, 3.354, 5.59], [3.917, 2.694, 0.432], [2.082, 4.198, 6.794], [0.704, 0.017, 3.305], [8.083, 7.371, 3.748], [4.955, 3.373, 5.463], [1.578, 6.928, 4.38], [5.012, 7.353, 6.619], [5.182, 3.304, 2.809], [8.922, 2.182, 9.896], [7.624, 3.481, 6.079], [1.251, 7.327, 1.378], [5.33, 0.422, 1.173], [6.667, 9.4, 3.832], [3.384, 5.412, 4.995], [8.502, 4.766, 8.613], [7.961, 3.807, 3.107], [3.797, 2.054, 8.593], [5.584, 0.852, 5.939], [2.907, 9.357, 2.288], [8.427, 9.903, 9.879], [2.571, 6.775, 7.473], [8.222, 0.389, 1.712], [5.449, 4.717, 7.67], [8.806, 7.318, 9.156], [9.792, 5.679, 4.337]], "Zr": [[1.226, 8.576, 3.132], [4.511, 6.43, 8.39], [2.333, 0.693, 4.331], [3.175, 7.602, 5.665]]}}, "structure_relaxed_by_dft": {"cubic_cell_side_angstrom": 10.511, "positions_angstrom": {"Al": [[9.096, 6.177, 7.786], [10.078, 0.502, 1.968], [9.271, 7.163, 5.114], [9.973, 10.062, 5.892], [6.155, 4.474, 6.032], [6.66, 3.841, 1.861], [2.535, 9.035, 8.965], [4.328, 1.861, 1.976], [7.004, 0.094, 5.061], [3.267, 3.605, 5.561], [1.484, 5.281, 8.194], [5.41, 2.052, 4.446]], "Hf": [[10.049, 0.354, 9.081], [6.983, 0.882, 0.018], [1.032, 5.13, 5.226], [0.996, 2.331, 6.967], [9.908, 4.076, 10.268], [8.676, 5.596, 2.603], [10.28, 7.801, 0.082], [7.556, 8.865, 8.208], [6.352, 7.661, 5.071], [4.524, 5.669, 3.195], [7.834, 8.934, 2.251], [8.188, 2.919, 7.915], [2.301, 1.55, 10.332], [6.929, 6.49, 0.116], [4.642, 0.548, 7.629], [5.023, 3.436, 9.457], [2.6, 6.029, 0.553], [1.281, 3.362, 2.322], [8.814, 2.484, 4.405], [4.272, 9.015, 0.987]], "O": [[10.187, 8.603, 4.935], [3.391, 9.483, 7.481], [9.416, 9.545, 7.502], [8.142, 6.924, 6.478], [3.019, 5.005, 9.267], [0.817, 0.635, 5.836], [2.922, 1.867, 6.036], [6.413, 2.784, 0.475], [10.376, 4.802, 1.774], [6.342, 8.348, 1.03], [4.056, 6.945, 1.632], [0.346, 3.763, 8.448], [8.095, 4.761, 0.649], [3.225, 10.214, 10.127], [0.792, 8.984, 9.34], [0.124, 5.975, 6.935], [4.227, 1.107, 3.626], [1.357, 1.105, 8.571], [9.54, 1.573, 7.471], [6.45, 2.181, 8.561], [5.332, 5.345, 10.167], [0.599, 5.984, 9.787], [8.743, 0.512, 5.105], [10.097, 2.195, 2.794], [6.069, 10.229, 8.888], [0.43, 0.672, 0.43], [6.992, 1.607, 3.994], [2.511, 9.319, 4.802], [6.389, 5.657, 2.095], [1.185, 3.247, 0.289], [6.181, 5.64, 4.745], [2.436, 1.687, 2.064], [3.424, 7.719, 9.861], [2.812, 4.825, 2.138], [1.953, 3.411, 4.248], [8.599, 7.175, 1.234], [6.247, 7.426, 8.935], [4.59, 7.555, 4.077], [6.953, 9.25, 6.317], [9.953, 9.077, 1.835], [10.287, 3.361, 5.567], [3.89, 2.713, 0.446], [2.09, 4.169, 6.795], [0.684, 0.027, 3.304], [8.079, 7.363, 3.75], [4.964, 3.371, 5.444], [1.595, 6.937, 4.387], [5.007, 7.335, 6.606], [5.183, 3.326, 2.795], [8.903, 2.188, 9.873], [7.625, 3.48, 6.062], [1.234, 7.296, 1.394], [5.302, 0.427, 1.162], [6.639, 9.382, 3.807], [3.354, 5.37, 4.979], [8.477, 4.762, 8.616], [7.945, 3.806, 3.111], [3.767, 2.05, 8.599], [5.589, 0.855, 5.916], [2.887, 9.342, 2.261], [8.397, 9.878, 9.854], [2.552, 6.756, 7.462], [8.199, 0.39, 1.7], [5.444, 4.706, 7.65], [8.787, 7.3, 9.144], [9.811, 5.679, 4.312]], "Zr": [[1.22, 8.567, 3.132], [4.501, 6.417, 8.373], [2.32, 0.728, 4.309], [3.173, 7.626, 5.663]]}}, "run_times": ["melt and quench on the learned potential PET-MAD-S 1.6 (with VASP's single points, to correct its pressure), 6 runs (97 to 102 atoms): 7,576 to 8,475 s each on 4 vCPUs (AMD EPYC).", "r²SCAN+rVV10 relaxation in VASP, 6 runs (97 to 102 atoms): 282 to 1,108 s each on 16 vCPUs (AMD EPYC, Intel Xeon).", "r²SCAN response to a field in VASP, 4 runs (97 to 102 atoms): 874 to 1,851 s each on 16 vCPUs (AMD EPYC, Intel Xeon).", "r²SCAN+rVV10 force constants in VASP, 4 runs (97 to 102 atoms): 512 to 4,314 s each on 16 vCPUs (AMD EPYC, Intel Xeon).", "r²SCAN+rVV10 elastic constants in VASP, 6 runs (97 to 102 atoms): 916 to 1,332 s each on 16 vCPUs (AMD EPYC, Intel Xeon).", "HSE06 levels in VASP, 4 runs (97 to 102 atoms): 140 to 232 s each on 16 vCPUs (AMD EPYC, Intel Xeon).", "r²SCAN optical spectrum in VASP, 4 runs (97 to 102 atoms): 481 to 895 s each on 16 vCPUs (AMD EPYC)."]}